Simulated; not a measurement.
{"formula": "LiTaO3", "space_group": "P4/mbm", "property": "band gap", "method": {"name": "HSE06, without phonons or spin–orbit coupling, but for the values that name the coupling", "program": "dft", "known_error": "In our tests on 25 oxides of early transition metals to which it gave 2 to 4 eV, HSE06 missed the measured gap, mostly an edge of absorption, by 0.4 eV on average, and was usually too wide."}, "notes": ["The change that spin–orbit coupling makes to the gap is from HSE06 made self-consistent with it."], "values": {"band_gap_eV": 3.88, "gap_type": "indirect", "valence_top_at": "Z", "conduction_bottom_at": "Γ", "least_direct_gap_eV": 4.25, "least_direct_gap_at": "Γ", "band_gap_with_spin_orbit_eV": 3.75, "least_direct_gap_with_spin_orbit_eV": 4.06}, "measured": ["Measured on LiTaO3 (R3c): band gap 4.7 eV.", "Measured on LiTaO3 (R3c): band gap 4.8 eV (powder, UV-vis diffuse reflectance).", "Measured on LiTaO3 (R3c): optical gap 4.64 eV (single crystal, optical absorption).", "Measured on LiTaO3 (R3c): smallest direct gap 4.9 eV (298 K)."], "structure": {"cell": {"a": 5.379, "c": 3.916}, "sites": [["Li", "2c", 0, 0.5, 0.5], ["Ta", "2a", 0, 0, 0], ["O", "2b", 0, 0, 0.5], ["O", "4g", 0.1785, 0.6785, 0]], "relaxed_in": "r²SCAN", "starting_structure": "a calculated one from the Alexandria database"}, "ground_state": {"method": "r²SCAN", "program": "dft", "energy_above_hull_meV_per_atom": 104, "band_gap_eV": 2.92, "band_gap_with_spin_orbit_eV": 2.77, "magnetic_order": "none"}, "notes_on_the_results": {"notes": ["The remaining notes are on the crystal's structure and ground state.", "The crystal lies 104 meV per atom above another structure of this formula, a measured one (COD 2101846) in space group R3c."]}, "run_times": {"this_property": ["HSE06 single point with band energies, 2 runs (10 atoms): 6 s (45 k-points, bands at 1 k-point) and 13 s (108 k-points, bands at 3 k-points) on 16 vCPUs (AMD EPYC).", "HSE06+SOC single point with band energies (10 atoms, 45 k-points, bands at 1 k-point): 26 s on 16 vCPUs (AMD EPYC).", "Together these used 12 vCPU-minutes."]}}